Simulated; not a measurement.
{"film": "W", "face": "W(110)", "precursor": "WOCl4", "co_reactants": ["O2"], "about": "A calculated cycle of thermal atomic layer deposition (ALD), in growth on one face of the film itself, so it says nothing of nucleation on another material. Its values are calculated, and use a measurement only where they say so. The precursor and the process may never have been tried, and volatility wasn't calculated. * marks an adsorbed species, (g) a gas and (s) a solid. Formulas show which atoms are joined, and no multiple bonds.", "caveat": "In rev-vdW-DF2's tests of this slab with Cl, CO and an adatom, a finer k-mesh than the energies' moved an energy of adsorption by up to 0.04 eV (2.1%), a wider cell (where the site was the same) by 0.010 eV (0.5%), and more held layers by 0.02 eV (0.8%), where the percentages are of those energies' mean size.", "series": ["Thermal ALD on W(110) with O2, in which the metal's precursor changes", "Thermal ALD on W(110) from WOCl4, in which the co-reactant changes", "Thermal ALD from WOCl4 and O2, in which the film or its face changes"], "conditions": "WOCl4 at 10 Pa for 2 s, then O2 at 100 Pa for 10 s, each followed by 5 s in vacuum.", "method": {"slab": "The slab was cut from the crystal at rev-vdW-DF2's lattice (a = 3.172 Å), and is 6.7 Å thick, with its lowest 50% of atoms held.", "dft": "Plane-wave PAW DFT in our DFT code. Each adsorbed fragment and each step was calculated alone on a slab about 11 to 14 Å wide. Learned potentials proposed poses and paths, and rev-vdW-DF2 gave the structures and the adsorbates' harmonic vibrations. r²SCAN+rVV10, optB88-vdW and RPBE are single points on those. optB88-vdW is close kin to rev-vdW-DF2, so their agreement shows little. RPBE has no dispersion, and can leave a molecule unbound on those structures, which acts as a false barrier to its landing, so its kinetics means little for bulky precursors.", "network": "The steps were listed by rule: the loss of each ligand, the scissions of small fragments, chosen transfers of H and of ligands, and the ways to volatile products. A step outside that list may be faster. A metal complex or silane that any of our cycles doses is taken only in the pose in which it lands, even where a step makes it on the face. Some have a form that is lower by 0.2 to about 2 eV, so such a step can be far too slow.", "rates": "Harmonic transition-state theory, on the adsorbates' own modes less a saddle's lowest, with those under 50 cm⁻¹ raised to that, and ideal gases with their full entropy. There's no tunnelling, and equivalent paths count once. Diffusion and a molecule's landing in its adsorbed state are assumed to have no barrier. An atom joins or leaves a solid, with no barrier, as a bare adatom. On a flat face a lone one usually lies well above the solid, so the last ligand may leave more easily at a real step or island. A metal atom can also do so with one of the face's O, as at a kink, and in a further run with one halogen. Either can give etching, which may or may not be real. Where DFT's layers of a compound film's own elements, or of Al or Zn, gather into islands, atoms also pass straight between those and the solids, which can speed etching as well as growth, though a step's values are a lone adatom's. Other atoms first have to leave theirs.", "simulation": "Our own mean-field rate equations, with 15 sites a nm² and nothing fitted to measurements, ran from the clean face for up to 100 cycles. Residues can go on building up for thousands, so even a growth that isn't marked as still changing may later fall, or stop. By-products never return, one with a metal, Si or B but no C or H leaves no faster than its vapour pressure in that functional allows (where it isn't also a reactant, and the calculated solids and 100 Pa of O2 can make it up; RPBE's is often many powers of ten above the others', and can give false etching), and the face keeps its structure. In a cycle, residues stay on top and block the face, and a solid that their chemical potentials favour is only noted. The precursor was also run by itself, on the steps that all its cycles on this face share, and once more with its metal's carbides, nitrides, oxides and phosphides free to grow and one atomic layer of the film within reach. Any carbon of its own can also become graphite, with no barrier, in a third such run, and in no other. In those three its own O, and its N except on a nitride, are crowded as its other fragments are. No other solid has a surface of its own, so the model can miss the growth of an oxide that ends a real window. The cycles ended sooner only where they repeated exactly, or were very slow to integrate. Any others are marked as still changing if their deposit varied by over 5% plus 0.005 atoms a nm² in the last 30, unless they swing. A swing's mean can depend on the time steps. Bare foreign adatoms that are under 1e-20 a site name no solid, unless the face also holds islands of them, or bare carbon chains.", "crowding": "A fragment's binding weakens as in DFT's layers of it, or of one with the same two or more atoms other than H, and steeply beyond the densest, which a small cell can make too sharp for a large ligand. Any other, and NH3, is raised by the layer's spreading pressure times its van der Waals footprint, and if it's volatile by at most its binding. Any attraction in DFT's layers is left out, unless single atoms gather into islands. A gas with a calculated vapour pressure counts as volatile above 1e-4 Pa, a sharp switch that can itself start or stop the growth. Only this cycle's own layers lend their curves, so another cycle on this face may crowd the same fragment differently. A molecule that may lie on top of the layer takes almost no room, so one that evaporates slowly can pile up past a layer. A metal complex's saddle is raised as its reactants are, and any other by the mean of its two sides. There are no hydrogen bonds between unlike species, so NH3 and H2O are hindered too much. In 5678 of our rev-vdW-DF2 calculations of a fragment or a saddle in a layer of another, made after this rule was chosen, the mean rise was 0.52 eV, and 0.80 eV by this rule, whose mean error was 0.50 eV (77% of the rises' mean size). 40% of those layers were of O, CO, Cl or F, and 75% on pure metals. A full layer can jam, since a step's products need their whole size in it, which can give a false lack of growth. Growth can be very sensitive to those sizes: making one residue 7% smaller cut one cycle's a hundredfold, and giving fragments that differ only in H their own sizes, in place of one, moved some onsets by over 200 K, in several functionals alike. The model also assumes that H crowds only H, that bare metal atoms crowd only each other, that a co-reactant's own O, N, halogen, Si, B, Al or Zn species crowd only each other (but for O beside a halide or oxide precursor), and that all the rest crowd each other. In DFT's layers those groups do crowd each other. The assumption stands in for a real layer's defects and for reactions on top of it, so the groups' amounts can add up to more than a real face holds. One further run has a single group."}, "checks_against_measurements": ["This model missed our pass mark against published processes (70% of each outcome right, and temperatures within 50 K, better than guessing their median and 75% in order). So did an earlier version, whose cases guided its changes. It ran at its own doses, on flat faces, and is fitted to no case, but wasn't built blind to any. Growth counted, self-limited or not, at any temperature that the paper tried, unless one foreign solid stayed favoured. The figures are rev-vdW-DF2's. Its new cases are too few for a pass. Of 6 processes that grew the metal, it grew it in 3, but all of those are just old cases with one more dose. In 6 that grew an oxide or a nitride, it grew no metal, but nothing else either. For 7 precursors, its temperatures of decomposition were a mean 219 K from the published ones (42% of the absolute temperature; +162 K with its sign), or 120 K (23%; +40 K) if their carbon can become graphite, against 85 K for guessing their median. Many of the published ones are only upper bounds, and one is disputed. On the old cases, which are no test of the changes, it grew the metal in 19 of the 24 that did (RPBE in 4, and rev-vdW-DF2 in 2 if every adsorbate crowds every other), and wrongly in 3 of the 11 that didn't. It was off by 78 K (16%; +58 K) in 18 lowest reported temperatures of growth, against 47 K for guessing, and by 267 K (50%; +255 K) in 8 of decomposition, or 126 K (24%; +37 K) with graphite, against 86 K. Temperatures outside 50 to 650 °C count as those ends, and without graphite 9 of the 15 precursors didn't decompose below 650 °C. Most of the processes that grew the metal burn the ligands of Ru, Rh or Ir, and none confirms the model's growth from a chloride, or of a silicide or an aluminide.", "The model also missed our pass mark on published processes for Co, Cu, Ni, Pt, W and four nitrides, with no silicide or aluminide among them. They were listed beforehand, but the model was then changed after runs on closely related cycles, and a few weren't calculated. In rev-vdW-DF2 it grew the metal in 13 of 15 that did (7 if every adsorbate crowds every other, and 4 in RPBE), though two of those were only a Cu precursor's own decomposition. The count stayed at 13 until more of nitrogen's steps were added, which made it 14, but that came after these results had been seen, so the gain is no test. It grew the metal in just 2 of 12 more that had been set aside as poorer tests. It grew a conducting nitride in 2 of 10 that did, and only from 450 °C. Of 28 that gave an oxide, another nitride or nothing, it wrongly grew the conductor in 11 (4 with that crowding), and nothing in 14. With O₂ or O₃ as the only co-reactant, all 12 processes of Co, Cu, Ni and W really gave oxides, but it gave the metal in 7. It was off by a mean 122 K (23% of the absolute temperature; +89 K with its sign) in 11 lowest reported temperatures of growth, most of all on the nitrides, against 79 K for guessing their median. In 11 temperatures of decomposition, many only bounds and none on Cu or Ni, it was off by 264 K (51%; +264 K), or 135 K (26%; +84 K) with graphite, against 66 K. Those figures count as 650 °C the 2 that didn't grow below that, and the 7 that didn't decompose (1 with graphite).", "Against the tabulated enthalpies of 26 whole reactions of 12 precursors (halides, carbonyls and RuO₄), for each molecule of precursor, the mean absolute error was 1.57 eV (47% of the mean size) in rev-vdW-DF2, 1.59 (47%) in r²SCAN+rVV10, 1.94 (57%) in optB88-vdW and 1.76 (52%) in RPBE. Every one was too far uphill in every method, so the methods' spread doesn't show this error. VASP repeated three of them in all but RPBE, and was a further 0.05 to 0.36 eV uphill (2% to 13% of the error). In rev-vdW-DF2, 93 differences between them of over 0.3 eV (5.1 on average) were 15% off, and 95% had the right sign. So rev-vdW-DF2 missed our pass mark (0.5 eV and 15%). For 3 that burn two precursors' ligands, the mean absolute error was 5.53 eV (8.9% of the mean size) in rev-vdW-DF2, 4.46 (7.1%) in r²SCAN+rVV10, 5.67 (9.1%) in optB88-vdW and 4.88 (7.8%) in RPBE. So rev-vdW-DF2 missed our pass mark (the same).", "Against 15 barriers of small molecules on Ru, Rh, Ir and NiAl, derived from measurements (three are those of functionals that match molecular beams, one of them RPBE), the mean absolute error was 0.41 eV (46% of the mean size) in rev-vdW-DF2, 0.50 (55%) in r²SCAN+rVV10, 0.35 (39%) in optB88-vdW and 0.16 (18%) in RPBE. On average rev-vdW-DF2 put the 7 from the gas 0.56 eV (77%) too low, the 5 splittings on the surface 0.29 eV (31%) too low and the 3 recombinations 0.28 eV (22%) too high. In rev-vdW-DF2, 29 differences between them of over 0.2 eV (0.87 on average) were 58% off, and 86% had the right sign. So rev-vdW-DF2 missed our pass mark (0.2 eV and 25%, with differences under 50% off and 85% right in sign). RPBE met it. Trends between faces are barely tested. No measured case had a halogen, a precursor or a large ligand, or was on Mo or a silicide.", "Against 9 binding energies of H, O and small molecules on Ru, Rh and Ir, derived from measurements, the mean absolute error was 0.33 eV (29% of the mean size) in rev-vdW-DF2, 0.49 (43%) in r²SCAN+rVV10, 0.33 (29%) in optB88-vdW and 0.29 (25%) in RPBE. In rev-vdW-DF2, all of them were too strong. RPBE's error is mostly that of NH₃ and two alkanes, which it binds too weakly or not at all. In rev-vdW-DF2, 7 differences between them of over 0.2 eV (0.61 on average) were 25% off, and 100% had the right sign. So rev-vdW-DF2 missed our pass mark (0.2 eV and 25%, with differences under 50% off and 85% right in sign). Trends between faces are barely tested. No measured case had a halogen, a precursor or a large ligand, or was on Mo or a compound."], "this_network": {"fragments": 18, "steps": {"with a saddle": 18, "with no saddle on their lowest proposed path": 2, "dropped, since a fragment of theirs falls apart by itself": 1}, "layers": 2}, "how_steps_are_given": "Each functional's list is the reaction energy and the barrier (electronic, in eV), and log10 of the rate constant per second at 200, 300 and 400 °C. All are for the bare face, and count from reactants that lie apart, so crowding changes them. A rate is the constant times each reactant's coverage, and a landing's is for one site at its dose's pressure. The bonds and the prefactor are rev-vdW-DF2's, and the prefactor goes with the electronic barrier at 300 °C. The lists of fastest steps rank only scissions, chosen transfers and desorption, and not additions or most other reverse steps, which may be faster.", "cycle": {"simulation": "rev-vdW-DF2's at 400 °C", "outcome": "no growth of W, with solid W17O47 favoured", "route": "A closed route for one unit of film, which doesn't run at any useful rate. It's pieced together from the commonest steps in any of that simulation's cycles, with a preference for taking up a co-reactant and for ordinary by-products. On balance this route takes up no O2.", "net": {"reaction": "WOCl4(g) → W(s) + 2 Cl2(g) + 1/2 O2(g)", "electronic energy, and free energy at 200, 300 and 400 °C with each gas at 1 bar, in eV": {"rev-vdW-DF2": [7.2, 6.21, 6.02, 5.83], "r²SCAN+rVV10": [7.54, 6.55, 6.36, 6.17], "optB88-vdW": [7.44, 6.45, 6.26, 6.07], "RPBE": [7.2, 6.21, 6.02, 5.83]}, "agreement": "The functionals agree on the sign at 300 °C, where they differ by up to 0.34 eV, or 6% of its mean size.", "by_other_methods": {"about": "Enthalpy at 298 K, partly from measurement. The gases and the solid's free atoms are in each method, in Gaussians, with rev-vdW-DF2's vibrations. The atoms condense by their elements' measured enthalpies of sublimation (CRC Handbook, 2000), and a compound forms from its elements in rev-vdW-DF2. It has no spin–orbit coupling, whose lowering of a heavy atom would put deposition further downhill. No rate or simulation uses it. Against the tabulated enthalpies of 12 reductions of gaseous halides and oxides by H₂, the mean absolute error was 0.46 eV (20% of the mean size) in ωB97M-V, 0.55 (23%) in ωB97M(2) and 0.35 (15%) in CCSD(T). So ωB97M-V missed our pass mark (0.5 eV and 15%). On the 26 reactions by which the slabs' methods were checked, the mean absolute error was 0.72 eV (21% of the mean size) in ωB97M-V, 0.85 (25%) in ωB97M(2) and 0.32 (9.4%) in CCSD(T). On the 3 that burn ligands, the mean absolute error was 1.68 eV (2.7% of the mean size) in ωB97M-V, 1.68 (2.7%) in ωB97M(2) and 0.32 (2.1%) in CCSD(T) (on the 1 that gave a value). No scored case had Rh or Ir.", "enthalpy_at_25_°C_eV": {"CCSD(T)": 7.03, "ωB97M-V": 6.46, "ωB97M(2)": 7.45}}}, "doses": [{"dose": "WOCl4", "sum": "WOCl4(g) → W(s) + 2 Cl2(g) + O*", "steps": [{"step": "WOCl4(g) → WOCl4*", "rev-vdW-DF2": [-4.74, 0.0, 3.6, 3.6, 3.6], "r²SCAN+rVV10": [-5.32, 0.0, 3.6, 3.6, 3.6], "optB88-vdW": [-4.64, 0.0, 3.6, 3.6, 3.6], "RPBE": [-2.7, 0.0, 3.6, 3.6, 3.6]}, {"step": "WOCl4* → WCl4* + O*", "rev-vdW-DF2": [-1.08, 0.14, 11.2, 11.5, 11.7], "r²SCAN+rVV10": [-1.16, 0.22, 10.4, 10.8, 11.1], "optB88-vdW": [-1.04, 0.13, 11.3, 11.6, 11.7], "RPBE": [-0.92, 0.09, 11.7, 11.9, 12.0], "bonds_at_the_saddle": "W–O 2.40 Å", "log10_prefactor": 12.7}, {"step": "WCl4* → WCl3* + Cl*", "note": "In DFT further bonds parted beyond its top.", "rev-vdW-DF2": [-0.52, 0.02, 12.6, 12.6, 12.6], "r²SCAN+rVV10": [-0.58, 0.0, 12.8, 12.8, 12.8], "optB88-vdW": [-0.53, 0.03, 12.5, 12.5, 12.6], "RPBE": [-0.84, 0.07, 12.1, 12.2, 12.3], "bonds_at_the_saddle": "W–Cl 2.79 Å", "log10_prefactor": 12.8}, {"step": "WCl3* → WCl2* + Cl*", "rev-vdW-DF2": [-0.89, 0.41, 8.5, 9.3, 9.8], "r²SCAN+rVV10": [-1.0, 0.43, 8.3, 9.1, 9.6], "optB88-vdW": [-0.84, 0.41, 8.5, 9.3, 9.8], "RPBE": [-0.68, 0.56, 6.9, 7.9, 8.6], "bonds_at_the_saddle": "W–Cl 2.46 Å", "log10_prefactor": 12.8}, {"step": "WCl2* → WCl* + Cl*", "rev-vdW-DF2": [0.08, 0.74, 5.3, 6.7, 7.7], "r²SCAN+rVV10": [-0.05, 0.8, 4.7, 6.2, 7.3], "optB88-vdW": [0.09, 0.75, 5.3, 6.7, 7.7], "RPBE": [-0.1, 0.79, 4.8, 6.3, 7.3], "bonds_at_the_saddle": "W–Cl 3.09 Å", "log10_prefactor": 13.2}, {"step": "WCl* → W* + Cl*", "rev-vdW-DF2": [-0.03, 0.47, 7.5, 8.4, 9.0], "r²SCAN+rVV10": [-0.03, 0.55, 6.6, 7.6, 8.3], "optB88-vdW": [0.03, 0.49, 7.3, 8.2, 8.8], "RPBE": [0.32, 0.77, 4.3, 5.7, 6.7], "bonds_at_the_saddle": "W–Cl 2.92 Å", "log10_prefactor": 12.5}, {"step": "2 Cl* → Cl2(g)", "times": "2", "note": "No minimum was found for Cl2*, whose pieces stand for it.", "rev-vdW-DF2": [5.7, 5.7, -43.9, -33.5, -26.2], "r²SCAN+rVV10": [6.27, 6.27, -50.1, -38.6, -30.5], "optB88-vdW": [5.64, 5.64, -43.4, -33.0, -25.8], "RPBE": [4.76, 4.76, -34.0, -25.3, -19.2], "log10_prefactor": 16.6}, {"step": "W* → W(s)", "reaction_energy_eV": {"rev-vdW-DF2": -1.3, "r²SCAN+rVV10": -1.36, "optB88-vdW": -1.22, "RPBE": -1.2}}]}, {"dose": "O2", "sum": "O* → 1/2 O2(g)", "steps": [{"step": "2 O* → O2*, with no saddle by assumption", "times": "1/2", "note": "Many starts of O2* fell apart as they relaxed on the learned potential PET-MAD, so the simulation lets it split and rejoin with no saddle, beside any path that has one. DFT didn't test that.", "reaction_energy_eV": {"rev-vdW-DF2": 6.97, "r²SCAN+rVV10": 7.58, "optB88-vdW": 6.98, "RPBE": 6.43}}, {"step": "O2* → O2(g)", "times": "1/2", "rev-vdW-DF2": [1.62, 1.62, -0.9, 2.0, 4.0], "r²SCAN+rVV10": [1.41, 1.41, 1.3, 3.8, 5.5], "optB88-vdW": [1.65, 1.65, -1.2, 1.7, 3.7], "RPBE": [1.17, 1.17, 3.9, 5.9, 7.3], "log10_prefactor": 16.2}]}]}, "competing_reactions": {"fastest_steps_of_each_reactant_and_ligand": {"WOCl4*": [{"step": "WOCl4* → WOCl3* + Cl*", "note": "Its lowest proposed path had no saddle. Any further barrier is the height of a pose on that path over the lowest one.", "rev-vdW-DF2": [-1.22, 0.0, 13.0, 13.1, 13.1], "r²SCAN+rVV10": [-1.28, 0.0, 13.0, 13.1, 13.1], "optB88-vdW": [-1.22, 0.0, 13.0, 13.1, 13.1], "RPBE": [-1.4, 0.0, 13.0, 13.1, 13.1], "log10_prefactor": 13.1}, {"step": "WOCl4* → WCl4* + O*", "values": "as above"}, {"step": "WOCl4* → WOCl4(g)", "rev-vdW-DF2": [4.74, 4.74, -31.9, -23.3, -17.2], "r²SCAN+rVV10": [5.32, 5.32, -38.1, -28.4, -21.6], "optB88-vdW": [4.64, 4.64, -30.9, -22.4, -16.5], "RPBE": [2.7, 2.7, -10.2, -5.4, -2.0], "log10_prefactor": 18.4}], "O2*": [{"step": "O2* → 2 O*, with no saddle by assumption", "note": "Many starts of O2* fell apart as they relaxed on the learned potential PET-MAD, so the simulation lets it split and rejoin with no saddle, beside any path that has one. DFT didn't test that.", "reaction_energy_eV": {"rev-vdW-DF2": -6.97, "r²SCAN+rVV10": -7.58, "optB88-vdW": -6.98, "RPBE": -6.43}}, {"step": "O2* → 2 O*", "rev-vdW-DF2": [-6.97, 0.11, 11.4, 11.6, 11.7], "r²SCAN+rVV10": [-7.58, 0.09, 11.6, 11.8, 11.9], "optB88-vdW": [-6.98, 0.1, 11.5, 11.6, 11.8], "RPBE": [-6.43, 0.18, 10.6, 10.9, 11.2], "bonds_at_the_saddle": "O–O 1.30 Å", "log10_prefactor": 12.5}, {"step": "O2* → O2(g)", "values": "as above"}]}, "the_precursor_alone": {"about": "One dose and purge of the precursor on the clean face at 400 °C, in rev-vdW-DF2's simulation.", "gases_given_off_less_taken_up_per_nm2": {"WOCl4(g)": -5.4, "WOCl3(g)": 2.6, "Cl2(g)": 1.2, "WO2Cl2(g)": 0.52, "WCl4(g)": 0.2}, "left_on_each_nm2": {"Cl*": 9.3, "O*": 1.7}, "doubt": "For its gases to leave at 400 °C, the model's crowding has to weaken their binding: WOCl3's by at least 2.3 eV, Cl2's by at least 3.4 eV and WO2Cl2's by at least 1.5 eV. On a real face they may stay, or react in another way.", "one_of_its_routes": "WOCl4(g) → WOCl3(g) + Cl*", "steps": [{"step": "WOCl4(g) → WOCl4*", "values": "as above"}, {"step": "WOCl4* → WOCl3* + Cl*, with no saddle by assumption", "note": "Many starts of WOCl4* fell apart as they relaxed on the learned potential PET-MAD, so the simulation lets it split and rejoin with no saddle, beside any path that has one. DFT didn't test that.", "reaction_energy_eV": {"rev-vdW-DF2": -1.22, "r²SCAN+rVV10": -1.28, "optB88-vdW": -1.22, "RPBE": -1.4}}, {"step": "WOCl3* → WOCl3(g)", "rev-vdW-DF2": [5.07, 5.07, -33.8, -24.6, -18.1], "r²SCAN+rVV10": [5.44, 5.44, -37.8, -27.9, -20.9], "optB88-vdW": [5.01, 5.01, -33.2, -24.1, -17.7], "RPBE": [3.43, 3.43, -16.4, -10.2, -5.9], "log10_prefactor": 20.0}]}, "by_thermodynamics": {"about": "Each reactant's most favourable overall reaction by itself or with the film, whatever its rate, among the calculated solids and this network's gases, by rev-vdW-DF2's free energy at 300 °C.", "WOCl4": "none", "O2": {"reaction": "0.7234 W(s) + O2(g) → 0.04255 W17O47(s)", "electronic energy, and free energy at 200, 300 and 400 °C with each gas at 1 bar, in eV": {"rev-vdW-DF2": [-6.19, -5.28, -5.1, -4.92], "r²SCAN+rVV10": [-6.32, -5.42, -5.24, -5.06], "optB88-vdW": [-6.47, -5.56, -5.38, -5.2], "RPBE": [-5.42, -4.51, -4.33, -4.15]}, "agreement": "The functionals agree on the sign at 300 °C, where they differ by up to 1.05 eV, or 21% of its mean size."}}, "decomposition_in_the_gas": {"method": "Single points in Gaussian bases in our DFT code, on PBE0-D3(BJ) structures, for the single steps that a search with the learned potential OrbMol-v2 found likeliest. Saddles have transition-state theory's rates, and bonds that break without one a ceiling, from rejoining at every collision. The rates are for 10 Pa of the vapour in 100 Pa of N2, and are forward ones alone, so less is lost where the products rejoin. Surfaces, chains and routes of several steps aren't counted, and can be far faster. Against 5 measured rates of silanes' and aluminium alkyls' eliminations at high pressure, the rates were off by a mean factor of 18.1 in ωB97M-V, 19.8 in PBE0-D3(BJ) and 86.0 in r²SCAN-D4. As free-energy barriers, in ωB97M-V, 8 differences between them of over 0.2 eV (0.68 on average) were 29% off, and 100% had the right sign. So ωB97M-V missed our pass mark (tenfold, with differences under 50% off and 85% right in sign). No transition metal's rate was checked, nor the slowing at low pressure. These rates aren't in the simulation.", "WOCl4": {"fastest_at_400_°C": "WOCl4 → WOCl3 + Cl", "log10 of a ceiling on the calculated channels' forward rate per second at 200, 300 and 400 °C": {"ωB97M-V": [-11.9, -7.3, -4.2], "PBE0-D3(BJ)": [-13.7, -8.6, -5.3], "r²SCAN-D4": [-15.8, -10.2, -6.5], "ωB97M(2)": [-13.5, -8.5, -5.1], "CCSD(T)": [-12.6, -7.8, -4.6]}}, "O2": {"fastest_at_400_°C": "O2 → 2 O", "log10 of a ceiling on the calculated channels' forward rate per second at 200, 300 and 400 °C": {"ωB97M-V": [-48.3, -38.7, -32.0], "PBE0-D3(BJ)": [-49.1, -39.4, -32.5], "r²SCAN-D4": [-51.4, -41.2, -34.1], "ωB97M(2)": [-47.9, -38.4, -31.7], "CCSD(T)": [-45.8, -36.6, -30.2]}}}}, "simulated_growth": {"about": "Simulated every 25 °C. Growth is the metal's atoms a nm² in the last cycle, and counts from 0.15. It's unlimited, as in chemical vapour deposition, if it's over 30 or if a dose of the precursor by itself still deposits over a quarter as much after 200 to 1,900 s of it, on the shared steps, which lack any traps or routes that this cycle's add. That deposit may then still be changing, by tenfold or more. What one reactant deposits otherwise is named at about that share, and etching is a net loss of the metal. Such rates assume an endless supply of gas. Self-limited growth needn't be saturated, since the cycle may clear the residues that stop a reactant by itself. A window is where growth is self-limited, the metal's share of the deposit is within 9 at.% of the film's, the precursor doesn't go on depositing with its residues, and no foreign solid is named. One is named only if it's favoured at the end of every dose (in unlimited growth, of the precursor's), among the elements and the incomplete set of compounds, nearly all binary, that were calculated. The face also has to hold over one atom a nm² of each of its foreign elements, even if only in whole ligands, so a solid may be favoured within a window too. Of several, the one that gains most for each of its atoms is named, though another may be more stable. All four functionals put every checked deposition from a halide, a carbonyl or RuO4 too far uphill, by about half of its enthalpy's mean size, so a lack of growth, or etching, may be false even where they agree.", "doubt": "WCl4 leaves as fast as its vapour pressure in the model allows at 75 °C in r²SCAN+rVV10. That rate is an upper bound, and the pressure can be several powers of ten off, so any etching, onset or end of growth there is unsure. Near or below the simulated amounts of O*, DFT's layers rebuild the face or react, so their saturation is unsure, and a real face may go on reacting.", "rev-vdW-DF2": {"outcomes": {"50 to 650 °C": "no growth of W, with solid W17O47 favoured"}, "°C": [100, 150, 200, 250, 300, 350, 400], "W in a cycle": [0, 0, 0, 0, 0, 0, 0], "W from the precursor alone": [0.021, 0, 0, 0, 0, 0, 0], "at_400_°C_where_the_cycles_give_no_growth": {"left_on_each_nm2": {"O*": 19}}}, "r²SCAN+rVV10": {"outcomes": {"50 to 75 °C": "no growth of W, with solid W17O47 favoured", "100 °C": "no growth of W, with solid WO3 favoured", "125 °C": "no growth of W, with solid W17O47 favoured", "150 °C": "no growth of W, with solid WO3 favoured", "175 to 650 °C": "no growth of W, with solid W17O47 favoured"}, "°C": [100, 150, 200, 250, 300, 350, 400], "W in a cycle": [0, 0, 0, 0, 0, 0, 0], "W from the precursor alone": [0, 0, 0, 0, 0, 0, 0], "at_400_°C_where_the_cycles_give_no_growth": {"left_on_each_nm2": {"O*": 19}}}, "optB88-vdW": {"outcomes": {"50 to 650 °C": "no growth of W, with solid W17O47 favoured"}, "°C": [100, 150, 200, 250, 300, 350, 400], "W in a cycle": [0, 0, 0, 0, 0, 0, 0], "W from the precursor alone": [0.02, 0, 0, 0, 0, 0, 0], "at_400_°C_where_the_cycles_give_no_growth": {"left_on_each_nm2": {"O*": 19}}}, "RPBE": {"outcomes": {"50 to 225 °C": "no growth of W, with solid WO3 favoured", "250 °C": "no growth of W, with solid W17O47 favoured", "275 °C": "no growth of W, with solid WO3 favoured", "300 to 325 °C": "no growth of W, with solid W17O47 favoured", "350 °C": "no growth of W, with solid WO3 favoured", "375 °C": "no growth of W, with solid W17O47 favoured", "400 °C": "no growth of W, with solid WO3 favoured", "425 to 450 °C": "no growth of W, with solid W17O47 favoured", "475 °C": "no growth of W, with solid WO3 favoured", "500 to 650 °C": "no growth of W, with solid W17O47 favoured"}, "°C": [100, 150, 200, 250, 300, 350, 400], "W in a cycle": [0, 0, 0, 0, 0, 0, 0], "W from the precursor alone": [0, 0, 0, 0, 0, -0.009, -0.38], "at_400_°C_where_the_cycles_give_no_growth": {"left_on_each_nm2": {"O*": 14}}}, "rev-vdW-DF2, if every adsorbate crowds every other": {"50 to 650 °C": "no growth of W, with solid W17O47 favoured"}, "rev-vdW-DF2, if a metal atom can join or leave the film with one halogen, as at a kink": {"50 to 650 °C": "no growth of W, with solid W17O47 favoured"}}, "one_simulated_cycle": {"about": "Cycle 3 of rev-vdW-DF2's simulation at 400 °C, on each nm². Only the largest amounts are given.", "doses": [{"dose": "WOCl4", "gases_given_off_less_taken_up": {"O2(g)": 0.039}, "left_after_its_purge": {"O*": 19}}, {"dose": "O2", "gases_given_off_less_taken_up": {"O2(g)": -0.039}, "left_after_its_purge": {"O*": 19}}]}, "simulated_window_up_to_400_°C": {"rev-vdW-DF2": "none", "r²SCAN+rVV10": "none", "optB88-vdW": "none", "RPBE": "none", "agreement": "No functional has one.", "rev-vdW-DF2, if every adsorbate crowds every other": "none", "rev-vdW-DF2, if a metal atom can join or leave the film with one halogen, as at a kink": "none"}}